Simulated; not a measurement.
{"step": "MoF6* + Al* → MoF5* + AlF*", "face": "Mo(111)", "about": "Part of a network of reactions for the thermal atomic layer deposition of Mo on itself. The slab was cut from the crystal at rev-vdW-DF2's lattice (a = 3.149 Å), and is 9.7 Å thick, with its lowest 50% of atoms held. In rev-vdW-DF2 its surface energy is 8% above that of the lowest face that was tried, (110). In rev-vdW-DF2's tests of this slab with Cl, CO and an adatom, a finer k-mesh than the energies' moved an energy of adsorption by up to 0.03 eV (1.5%), a wider cell (where the site was the same) by 0.010 eV (0.6%), and more held layers by 0.06 eV (3.7%), where the percentages are of those energies' mean size.", "method": "Plane-wave PAW DFT in our DFT code. rev-vdW-DF2 made the structures and vibrations, from starts that learned potentials proposed, and r²SCAN+rVV10, optB88-vdW and RPBE are single points on those structures. optB88-vdW is close kin to rev-vdW-DF2, so their agreement shows little, and RPBE has no dispersion, so it binds large fragments too weakly. A star marks what is adsorbed. Each fragment is alone in its cell on a clean face, where a film that grows is crowded and rough. Energies are electronic, with no zero-point energy unless they say so. The slab is Mo84, with its lowest 42 atoms held, in a cell of 1.20 nm² by 27.5 Å, with a dipole correction. Its k-mesh is 2×2 shifted for structures and 3×3 shifted for energies, which are extrapolated from a Gaussian smearing of 0.2 eV. Each energy had a search for lower electronic states. rev-vdW-DF2's also tested for a magnet, and the other methods have spin only where it found one. Wavenumbers are with the slab held still, so by the reduced mass the stretch of a bond to one of its atoms is too low, by up to about half where that atom is much the lighter. Reactants and products are each at their lowest found, and apart, from runs that aren't among those timed here. For a metal complex that any cycle doses, a whole silane, H2, O2, O3 and N2O, that is only among the forms in which it lands from the gas. Atoms count as bonded within 1.22 times the sum of their covalent radii plus 0.1 Å, and hollows of different stacking aren't told apart.", "search": "The learned potential PET-MAD began 18 scans and 40 guesses with the bonds half made, and refined the lowest, which it also tried at 24 other places. Another learned potential climbed from 32 copies of the lowest tops. DFT tried 3 of the lowest paths, and a lower one may exist. Moves between sites and conformers are taken to be faster than the step. One calculator jumped between all these structures, which is the likely cause of any warning on its trajectory's energy.", "known_errors": ["Against 15 barriers of small molecules on Ru, Rh, Ir and NiAl, derived from measurements (three are those of functionals that match molecular beams, one of them RPBE), the mean absolute error was 0.41 eV (46% of the mean size) in rev-vdW-DF2, 0.50 (55%) in r²SCAN+rVV10, 0.35 (39%) in optB88-vdW and 0.16 (18%) in RPBE. On average rev-vdW-DF2 put the 7 from the gas 0.56 eV (77%) too low, the 5 splittings on the surface 0.29 eV (31%) too low and the 3 recombinations 0.28 eV (22%) too high. In rev-vdW-DF2, 29 differences between them of over 0.2 eV (0.87 on average) were 58% off, and 86% had the right sign. So rev-vdW-DF2 missed our pass mark (0.2 eV and 25%, with differences under 50% off and 85% right in sign). RPBE met it. Trends between faces are barely tested. No measured case had a halogen, a precursor or a large ligand, or was on Mo or a silicide.", "In all 26 whole reactions that were checked against tabulated enthalpies (of metal halides, carbonyls and RuO₄), all four methods put the way from the gaseous precursor to the film too far uphill, by a mean 1.6 to 1.9 eV a molecule (47% to 57% of the mean size). Their spread doesn't show this error, and how it's shared among the steps is unknown.", "A random 162 steps were searched again on PET-MAD alone, about three times as hard and from another seed. In rev-vdW-DF2 its top was over 0.1 eV lower (about 14% of a typical barrier) in 24, and that much higher in 11. Only 10 of the lower ones were converged saddles that lead to the products, and those were at most 0.5 eV lower.", "As a test of the program alone, VASP made r²SCAN+rVV10 single points on the same structures for 1099 steps of smaller fragments without spin. Its barriers differed from our DFT code's by a mean 0.004 eV (0.6% of their mean size), and by at most 0.03."], "outcome": "The top is a saddle that was converged on DFT's forces, with a negative curvature along its mode. DFT relaxations from its two sides gave the structures before and after it. Those could stop at 0.05 eV/Å, so either may be a shelf and no true minimum.", "top_above_the_reactants_eV": {"r²SCAN+rVV10": 0.86, "optB88-vdW": 0.65, "RPBE": 0.96}, "reaction_energy_eV": {"rev-vdW-DF2": -2.54, "r²SCAN+rVV10": -2.64, "optB88-vdW": -2.39, "RPBE": -1.78, "range": "0.86 eV, 37% of their mean size (0.25 eV without RPBE)", "signs": "agree"}, "rates": {"about": "By transition-state theory, at kT/h over the highest in free energy of the top and the two sides, with no tunnelling, diffusion or count of equivalent paths. Where two fragments meet, a constant is per site, and is to be multiplied by both coverages. The adsorbate's atoms vibrate harmonically on a rigid slab, with imaginary modes and those under 50 cm⁻¹ raised to that, which understates the entropy of what is loosely bound.", "°C": [200, 300, 400], "forward": {"rev-vdW-DF2_zero_point_change_to_the_top_eV": 0.02, "rev-vdW-DF2_prefactor_over_the_top_at_300_°C_per_s": "2.9e+11", "log10_rate_constant_per_s": {"rev-vdW-DF2": [4.7, 5.8, 6.6], "r²SCAN+rVV10": [2.1, 3.7, 4.9], "optB88-vdW": [4.4, 5.6, 6.4], "RPBE": [1.0, 2.8, 4.1], "range": [3.7, 3.0, 2.5], "range_without_RPBE": [2.6, 2.1, 1.7]}}, "backward": {"rev-vdW-DF2_zero_point_change_to_the_top_eV": -0.02, "rev-vdW-DF2_prefactor_over_the_top_at_300_°C_per_s": "4.8e+13", "log10_rate_constant_per_s": {"rev-vdW-DF2": [-19.8, -14.0, -9.8], "r²SCAN+rVV10": [-23.4, -16.9, -12.3], "optB88-vdW": [-18.6, -12.9, -8.9], "RPBE": [-15.4, -10.3, -6.7], "range": [8.0, 6.6, 5.6], "range_without_RPBE": [4.8, 4.0, 3.4]}}}, "in_rev-vdW-DF2": {"apart": {"MoF6*": "F to 1 Mo (×3)", "Al*": "Al to 7 Mo", "AlF*": "Al to 7 Mo; F to 1 Mo", "MoF5*": "Mo to 7 Mo; F to 2 Mo (×2); F to 1 Mo (×2)"}, "along_the_path": {"before": {"eV_against_the_top_on_the_structures_mesh": -0.56, "parting_Mo1–F4_Å": 2.06, "forming_F4–Al8_Å": 3.59, "bonded": "F to 1 Mo (×3); Al to 7 Mo"}, "top": {"eV_against_the_top_on_the_structures_mesh": 0.0, "parting_Mo1–F4_Å": 2.18, "forming_F4–Al8_Å": 2.54, "bonded": "Mo to 1 Mo; F to 1 Mo (×3); Al to 7 Mo"}, "after": {"eV_against_the_top_on_the_structures_mesh": -4.89, "parting_Mo1–F4_Å": 4.06, "forming_F4–Al8_Å": 1.76, "bonded": "Mo to 7 Mo; F to 1 Mo (×4); F to 2 Mo (×2); Al to 7 Mo"}}, "at_the_top": {"bonds_to_the_slab_Å": {"Mo1–Mo(s)": [2.96], "F3–Mo(s)": [2.03], "F4–Mo(s)": [2.06], "F6–Mo(s)": [2.04], "Al8–Mo(s)": [2.63, 2.74, 2.75, 2.84, 3.04, 3.06, 3.06]}, "own_bonds_Å": {"Mo1–F2": 1.86, "Mo1–F3": 2.18, "Mo1–F4": 2.18, "Mo1–F5": 1.88, "Mo1–F6": 2.17, "Mo1–F7": 1.85}, "bader_charge_e": -1.04, "bader_charges_e": {"Mo1": 2.24, "F2": -0.57, "F3": -0.71, "F4": -0.73, "F5": -0.56, "F6": -0.72, "F7": -0.56, "Al8": 0.57}, "work_function_eV": {"clean": 4.27, "with_it": 5.54}, "d_band_centre_of_the_bonded_atoms_when_clean_eV": -0.15, "moment_of_the_cell_μB": 0.9, "largest_move_of_a_slab_atom_Å": 0.23, "wavenumbers_cm-1": "62i 40 50 65 75 104 142 166 170 177 188 193 206 231 234 249 256 317 421 432 437 601 633 654", "structure_Å": "Mo1 0.00 0.00 2.69; F2 -1.63 0.10 3.58; F3 1.84 -0.75 1.79; F4 -0.84 1.93 2.12; F5 0.57 -1.43 3.77; F6 -0.93 -1.75 1.81; F7 1.14 1.21 3.49; Al8 -3.12 2.08 1.00; Mo(s) -0.48 1.44 0.16; Mo(s) 2.75 -1.33 0.07; Mo(s) -1.37 -2.74 0.09; Mo(s) -3.05 2.07 -1.62; Mo(s) -2.22 -0.31 -0.68; Mo(s) -1.43 4.00 -0.68; Mo(s) -5.60 2.55 -0.69; Mo(s) -4.78 0.11 0.03; Mo(s) -3.92 4.51 0.02"}}, "notes": ["MoF6* is taken as it lands from the gas, with no full bond from its Mo to the slab. A form with one may be much lower, and may be the one in which it lands on another face.", "Past the top further bonds part, to give MoF3* + AlF* + 2 F*, so the path doesn't end at the equation's products, and any backward rate follows only from detailed balance."], "run_times": ["a search for a fragment's poses with the learned potential PET-MAD (91 atoms): 872 s on 16 vCPUs (Intel Xeon).", "a search for a step's saddles with the learned potential PET-MAD (92 atoms): 2,717 s on 16 vCPUs (Intel Xeon).", "rev-vdW-DF2 search for a saddle and its ends in our DFT code, with the learned potential PET-MAD choosing the steps, 2 runs (92 atoms): 2,976 to 12,508 s each on 16 vCPUs (Intel Xeon).", "rev-vdW-DF2 relaxation of a slab in our DFT code (84 atoms): 71 s on 16 vCPUs (Intel Xeon).", "rev-vdW-DF2 single point on a slab in our DFT code, with a search for lower electronic states, 3 runs (84 to 92 atoms): 73 to 1,068 s each on 16 vCPUs (AMD EPYC, Intel Xeon).", "r²SCAN+rVV10 single point on a slab in our DFT code, with a search for lower electronic states, 2 runs (84 to 92 atoms): 220 to 2,512 s each on 16 vCPUs (AMD EPYC, Intel Xeon).", "optB88-vdW single point on a slab in our DFT code, with a search for lower electronic states, 2 runs (84 to 92 atoms): 70 to 559 s each on 16 vCPUs (AMD EPYC).", "RPBE single point on a slab in our DFT code, with a search for lower electronic states, 2 runs (84 to 92 atoms): 80 to 492 s each on 16 vCPUs (AMD EPYC).", "searches for saddles and their ends with a learned potential, and not DFT (92 atoms): 38 s on one shared H100.", "rev-vdW-DF2 force constants of an adsorbate by finite differences in our DFT code, 2 runs (92 atoms): 1,141 to 3,220 s each on 16 vCPUs (AMD EPYC, Intel Xeon)."]}